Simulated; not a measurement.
{"formula": "BaCrP2O7", "space_group": "P-1", "property": "dielectric response", "method": {"name": "r²SCAN+U (U = 1 eV on Cr) finite displacements for the vibrations and the Born charges, by forces and Berry phases, and HSE06 perturbation theory for the electronic permittivity, at 0 K, in its magnetic order", "program": "dft", "known_error": "In our tests of this method on magnetic insulators in which HSE06 gave a value, most of them with a U, the electronic permittivity was typically 5% from the measured one (12 crystals, whose mean errors reached 10%), and the static one typically 7% (15, many measured at room temperature, whose mean errors reached 21%)."}, "notes": ["Perturbation theory here doesn't take r²SCAN with spin, so the electronic permittivity is HSE06's, on the same structure.", "The indices and the reflectance, at normal incidence, hold well below the gap and above the vibrations, and the polarisability is by Clausius and Mossotti's relation. A single permittivity is a mean over directions, and the single index and the reflectance follow from the mean electronic permittivity. The principal indices are listed lowest first, and the birefringence is their spread.", "Tensors have x along a and y in the plane of a and b, and a Born tensor is that of the atom at its site's listed position, with a row for each direction of the field. An element's sites are numbered in the structure's order.", "The listed frequencies are harmonic, at Γ and transverse, with each degenerate set given once. Stability away from Γ wasn't calculated.", "The remaining notes are on the crystal's structure and ground state.", "In our tests on oxides, the gap in r²SCAN with a U missed measured ones by 0.5 eV on average, and was about as often too wide as too narrow.", "r²SCAN+U can choose the wrong magnetic order, or give one to a crystal that really has none."], "values": {"static_permittivity": 8.93, "electronic_permittivity": 2.83, "ionic_permittivity": 6.1, "refractive_index": 1.68, "principal_refractive_indices": [1.656, 1.687, 1.701], "birefringence": 0.045, "reflectance_below_the_gap": 0.065, "electronic_polarisability_Å3_per_formula_unit": 13.1, "static_permittivity_tensor": [[8.77, 1.3, 0.2], [1.3, 10.7, 1.26], [0.2, 1.26, 7.28]], "electronic_permittivity_tensor": [[2.89, -0.01, 0], [-0.01, 2.74, 0], [0, 0, 2.85]], "born_charges_e": [{"site": "Ba", "mean": 2.8, "tensor": [[2.56, -0.02, -0.01], [-0.04, 2.68, -0.14], [0, -0.04, 3.18]]}, {"site": "Cr", "mean": 2.2, "tensor": [[2.81, -0.09, 0.03], [-0.16, 1.72, 0.17], [0.01, 0.08, 2.06]]}, {"site": "P1", "mean": 3.52, "tensor": [[3.88, 0.09, -0.01], [0.17, 3.26, -0.44], [0.02, -0.15, 3.43]]}, {"site": "P2", "mean": 3.46, "tensor": [[3.84, 0.02, 0], [0.12, 3.02, 0.4], [-0.01, 0.11, 3.52]]}, {"site": "O1", "mean": -1.75, "tensor": [[-2.25, -0.44, -0.26], [-0.39, -1.58, -0.04], [-0.17, 0.04, -1.42]]}, {"site": "O2", "mean": -1.78, "tensor": [[-2.21, -0.56, 0.25], [-0.46, -1.74, 0.05], [0.13, 0, -1.38]]}, {"site": "O3", "mean": -1.65, "tensor": [[-1.23, 0.02, -0.06], [0.01, -1.8, 0.64], [-0.08, 0.65, -1.93]]}, {"site": "O4", "mean": -1.72, "tensor": [[-1.11, -0.01, 0.01], [-0.04, -1.22, -0.08], [0, 0, -2.83]]}, {"site": "O5", "mean": -1.7, "tensor": [[-1.6, 0.01, -0.01], [0, -1.81, -0.52], [0, -0.64, -1.7]]}, {"site": "O6", "mean": -1.71, "tensor": [[-2.4, 0.54, -0.21], [0.46, -1.22, 0.07], [-0.08, 0.02, -1.5]]}, {"site": "O7", "mean": -1.67, "tensor": [[-2.29, 0.44, 0.27], [0.33, -1.31, -0.13], [0.18, -0.07, -1.43]]}], "infrared_active_frequencies_cm-1": [64, 93, 114, 130, 145, 163, 171, 218, 227, 272, 277, 331, 346, 365, 383, 476, 494, 502, 519, 553, 584, 618, 754, 899, 974, 997, 1036, 1045, 1135, 1206], "permittivity_that_each_adds": [1.87, 0.94, 0.07, 0.02, 0.79, 0.66, 0.22, 0.04, 0.01, 0.05, 0.03, 0.4, 0.06, 0.0, 0.0, 0.02, 0.03, 0.05, 0.01, 0.06, 0.22, 0.0, 0.04, 0.1, 0.02, 0.1, 0.05, 0.11, 0.07, 0.07], "other_optical_frequencies_cm-1": [51, 75, 84, 107, 111, 125, 134, 140, 177, 185, 196, 229, 263, 276, 340, 347, 364, 391, 477, 490, 497, 512, 568, 591, 619, 766, 899, 972, 1025, 1038, 1054, 1133, 1209], "highest_polar_longitudinal_frequency_cm-1": 1258}, "structure": {"cell": {"a": 5.367, "b": 7.342, "c": 7.6, "alpha": 76.58, "beta": 90.27, "gamma": 86.12}, "sites": [["Ba", "2i", 0.2225, 0.229, 0.4274], ["Cr", "2i", 0.205, 0.3509, 0.8999], ["P", "2i", 0.2763, 0.8231, 0.9021], ["P", "2i", 0.2866, 0.7352, 0.2896], ["O", "2i", 0.0644, 0.6118, 0.3006], ["O", "2i", 0.0682, 0.6868, 0.907], ["O", "2i", 0.2346, -0.0002, 0.759], ["O", "2i", 0.2644, 0.8818, 0.0956], ["O", "2i", 0.2749, 0.8469, 0.4332], ["O", "2i", 0.4673, 0.2806, 0.1014], ["O", "2i", 0.4664, 0.3831, 0.7032]], "relaxed_in": "r²SCAN+U (U = 1 eV on Cr)", "starting_structure": "a measured one from the Crystallography Open Database"}, "ground_state": {"method": "r²SCAN+U", "program": "dft", "energy_above_hull_meV_per_atom": 1, "magnetic_order": "antiferromagnetic"}, "notes_on_the_results": {"notes": ["Of the 6.10 that the ions add to the mean permittivity, 1.87 comes from the vibration at 64 cm⁻¹ (kinetic energy 41% Ba, 39% O and 13% P), 0.94 from that at 93 cm⁻¹ (52% Ba and 32% O) and 0.79 from that at 145 cm⁻¹ (55% Ba and 30% O). The polar vibrations' mean frequency, weighted by what each adds and taken over inverse squares, is 97 cm⁻¹.", "The lowest optical vibration's kinetic energy is 50% Ba, 28% O, 11% P and 11% Cr, and the highest one's 57% O and 43% P.", "The structure's symmetry forbids piezoelectricity.", "For comparison, the crystal was relaxed again and calculated wholly in PBEsol, with a U of 2.8 eV on Cr. Its volume there is 0.8% smaller. That gives a mean electronic permittivity of 3.14 and a static one of 9.69, with the lowest vibration at 52 cm⁻¹. That relaxation, and any run in PBEsol with phonons or Berry phases, count in this record's times, but not in its values."]}, "run_times": {"this_property": ["r²SCAN+U finite-difference Γ-point phonons with their ground state (44 atoms, 32 k-points, spin-polarised): 3.0 h on 16 vCPUs (AMD EPYC).", "r²SCAN+U single point with Berry-phase polarisation, 67 runs (44 atoms, 48 k-points, spin-polarised): 3.4 to 11 min each on 16 vCPUs, summing to 7.0 h.", "HSE06 single point (44 atoms, 8 k-points, spin-polarised): 11 min on 16 vCPUs (AMD EPYC).", "HSE06 DFPT permittivity and Born charges with their ground state (44 atoms, 8 k-points, spin-polarised): 29 min on 32 vCPUs (AMD EPYC).", "PBEsol+U single point, 3 runs (44 atoms, spin-polarised): from 12 s (18 k-points) to 70 s (75 k-points) on 16 vCPUs (AMD EPYC), summing to 98 s.", "PBEsol+U search for the lowest filling of the orbitals (44 atoms, 6 k-points, spin-polarised, light settings): 18 s on 4 vCPUs (AMD EPYC).", "PBEsol+U relaxation (44 atoms, 18 k-points, spin-polarised, 7 steps): 32 s on 16 vCPUs (AMD EPYC).", "PBEsol+U single point with band energies, 2 runs (44 atoms, 75 k-points, spin-polarised): 76 s (bands at 66 k-points) and 90 s (bands at 88 k-points) on 16 vCPUs (AMD EPYC).", "PBEsol+U DFPT Γ-point phonons, permittivity and Born charges with their ground state (44 atoms, 18 k-points, 32-point k-mesh for the field's response in a reduced basis, spin-polarised): 3.0 h on 16 vCPUs (AMD EPYC).", "Together these used 230 vCPU-hours."]}}